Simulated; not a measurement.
{"step": "RuCp2* → Ru(Cp)* + (Cp)*", "covered_by": "(Cp)*, 3 in the cell, or 1.9 a nm²", "abbreviations": {"Cp": "cyclopentadienyl, C5H5"}, "face": "Ru(0001)", "about": "Part of a network of reactions for the thermal atomic layer deposition of Ru on itself. The slab was cut from the crystal at rev-vdW-DF2's lattice (a = 2.711, c = 4.276 Å), and is 6.4 Å thick, with its lowest 50% of atoms held. In rev-vdW-DF2's tests of this slab with Cl, CO and an adatom, a finer k-mesh than the energies' moved an energy of adsorption by up to 0.01 eV (0.5%), a wider cell (where the site was the same) by 0.01 eV (0.6%), and more held layers by 0.07 eV (3.3%), where the percentages are of those energies' mean size.", "method": "Plane-wave PAW DFT in our DFT code. rev-vdW-DF2 made the structures and vibrations, from starts that learned potentials proposed, and r²SCAN+rVV10, optB88-vdW and RPBE are single points on those structures. optB88-vdW is close kin to rev-vdW-DF2, so their agreement shows little. RPBE has no dispersion, so it binds large fragments too weakly, to the slab and to each other. A star marks what is adsorbed. Energies are electronic, with no zero-point energy unless they say so. PET-MAD ran with D3 dispersion. The slab is Ru100, with its lowest 50 atoms held, in a cell of 1.59 nm² by 27.5 Å, with a dipole correction. Its k-mesh is 2×2 shifted for structures and 3×3 shifted for energies, which are extrapolated from a Gaussian smearing of 0.2 eV. Each energy had a search for lower electronic states. rev-vdW-DF2's also tested for a magnet, and the other methods have spin only where it found one. In a bond or a structure the slab's atoms are marked (s) and the layer's (l), and z is from the slab's highest atom under the layer alone. Atoms count as bonded within 1.22 times the sum of their covalent radii plus 0.1 Å, and hollows of different stacking aren't told apart. Wavenumbers are with the slab held still, so by the reduced mass the stretch of a bond to one of its atoms is too low, by up to about half where that atom is much the lighter. The layer is held still too, so the stretch of a heavy atom's bond to one of its light atoms can be several times too low. The layer's copies are spectators, and whatever the equation names is added to them. Every structure has that same count, which stay whole on the slab but are arranged anew, and its energy is taken against the layer alone, as its own search arranged it, which needn't be the lowest way. What is added can squeeze the spectators into the rest of a small cell, which can cost more than on a wide face at this coverage. Only a metal atom that is added, bare or in a complex, may bond to spectators, and not if one of its ligands is their like. Any other bond to one counts as another species, and so as another step. Whether such a layer would form, or last at a process's temperature, isn't tested here. Each reactant and product is at its lowest found, in a cell of its own with the whole layer. But RuCp2* was sought by landing the free molecule, so a lower form may lie behind a barrier. A path may pass through such a form, and the values still count from the given one.", "the_layer_alone_in_rev-vdW-DF2": {"copies_by_their_bonds": {"C to 1 Ru (×5)": 3}}, "search": "The learned potential PET-MAD began 32 scans, tried tops in 80 further arrangements of the spectators, and refined the lowest. DFT tried 3 of its lowest paths, and a lower one may exist. Moves between sites, of the spectators too, are taken to be faster than the step.", "known_errors": ["Against 15 barriers of small molecules on Ru, Rh, Ir and NiAl, derived from measurements (three are those of functionals that match molecular beams, one of them RPBE), the mean absolute error was 0.41 eV (46% of the mean size) in rev-vdW-DF2, 0.50 (55%) in r²SCAN+rVV10, 0.35 (39%) in optB88-vdW and 0.16 (18%) in RPBE. On average rev-vdW-DF2 put the 7 from the gas 0.56 eV (77%) too low, the 5 splittings on the surface 0.29 eV (31%) too low and the 3 recombinations 0.28 eV (22%) too high. In rev-vdW-DF2, 29 differences between them of over 0.2 eV (0.87 on average) were 58% off, and 86% had the right sign. So rev-vdW-DF2 missed our pass mark (0.2 eV and 25%, with differences under 50% off and 85% right in sign). RPBE met it. Trends between faces are barely tested. No measured case had a halogen, a precursor or a large ligand, or was on Mo or a silicide.", "In all 26 whole reactions that were checked against tabulated enthalpies (of metal halides, carbonyls and RuO₄), all four methods put the way from the gaseous precursor to the film too far uphill, by a mean 1.6 to 1.9 eV a molecule (47% to 57% of the mean size). Their spread doesn't show this error, and how it's shared among the steps is unknown.", "That check is of clean faces. Among spectators only two values were checked, water's binding among O on Ru and CO's barrier to burning among O on Rh (with 0.44 of a layer, against the measured 0.5), and the mean absolute error was 0.18 eV (20% of the mean size) in rev-vdW-DF2, 0.33 (37%) in r²SCAN+rVV10, 0.18 (21%) in optB88-vdW and 0.27 (30%) in RPBE. These are too few for a pass.", "A lower arrangement may exist. A fragment that is no step's reactant has seldom had such a start.", "Of 161 random states and tops on covered faces, a search twice as long from another seed found one lower by over 0.1 eV for 29 (18%), by 1.12 eV at most, and only a higher one for 25. It found one for 1 of the 2 that had none.", "In 14 random cases with no spin in the narrower cells, VASP's r²SCAN+rVV10 gave the saddles' heights over their two ends within 0.008 eV of this program's on average (1.0% of their mean size), and 0.04 eV at worst."], "outcome": "The top is a saddle that was converged on DFT's forces, with a negative curvature along its mode. DFT relaxations from its two sides gave the structures before and after it. Those could stop at 0.05 eV/Å, so either may be a shelf and no true minimum. It's the highest point of a path of several stages, not all of which DFT followed. The reactants are still whole on both sides of this saddle, so it only changes how they're bound. ", "top_above_the_reactants_eV": {"covered": {"rev-vdW-DF2": 1.36, "r²SCAN+rVV10": 1.29, "optB88-vdW": 1.54}, "clean": {"rev-vdW-DF2": 1.19, "r²SCAN+rVV10": 1.26, "optB88-vdW": 1.21, "RPBE": 1.25}}, "top_above_the_free_molecule_eV": {"covered": {"rev-vdW-DF2": 0.75, "r²SCAN+rVV10": 0.56, "optB88-vdW": 0.75, "RPBE": 2.73, "range": "2.17 eV, 181% of their mean size (0.19 eV without RPBE)", "signs": "agree"}, "clean": {"rev-vdW-DF2": 0.08, "r²SCAN+rVV10": -0.18, "optB88-vdW": 0.15, "RPBE": 1.78}}, "rise_of_the_top_from_the_clean_face_eV": {"rev-vdW-DF2": 0.68, "r²SCAN+rVV10": 0.74, "optB88-vdW": 0.61, "RPBE": 0.95, "range": "0.34 eV, 46% of their mean size (0.13 eV without RPBE)", "signs": "agree"}, "rates": {"about": "By transition-state theory, at kT/h over the highest in free energy of the top and the two sides, with no tunnelling, diffusion or count of equivalent paths. Where two fragments meet, a constant is per site, and is to be multiplied by both coverages. The adsorbate's atoms vibrate harmonically on a rigid slab, with imaginary modes and those under 50 cm⁻¹ raised to that, which understates the entropy of what is loosely bound. They leave out the layer's own vibrations and the entropy of its arrangements. The products apart have no energy here, so no rise to them is counted.", "°C": [200, 300, 400], "forward": {"rev-vdW-DF2_zero_point_change_to_the_top_eV": -0.18, "rev-vdW-DF2_prefactor_over_the_top_at_300_°C_per_s": "1.4e+12", "log10_rate_constant_per_s": {"rev-vdW-DF2": [-0.5, 1.8, 3.4], "r²SCAN+rVV10": [0.2, 2.4, 3.9], "optB88-vdW": [-2.4, 0.2, 2.0], "RPBE": [-11.0, -6.9, -4.0], "range": [11.2, 9.3, 7.9], "range_without_RPBE": [2.6, 2.2, 1.9]}}, "from_the_gas": {"about": "Of an ideal gas that is trapped at every collision, and then either leaves or takes this step, on 15 sites a nm². It assumes a free way to where the path begins, which may be a ready hole in the layer, so the real chance may be orders of magnitude lower.", "collisions_per_site_and_s_at_10_Pa": [5300.0, 4800.0, 4500.0], "log10_chance_per_collision_if_the_way_in_is_free": {"rev-vdW-DF2": [-11.0, -9.7, -8.7], "r²SCAN+rVV10": [-9.0, -8.0, -7.3], "optB88-vdW": [-11.0, -9.7, -8.7], "RPBE": [-32.1, -27.1, -23.5], "range": [23.1, 19.1, 16.2], "range_without_RPBE": [2.0, 1.7, 1.4]}}}, "in_rev-vdW-DF2": {"apart": {"RuCp2*": "it lies clear of the slab"}, "along_the_path": {"before": {"eV_against_the_top_on_the_structures_mesh": -1.15, "parting_Ru1–C16_Å": 2.19, "bonded": "C to 1 Ru (×2)"}, "top": {"eV_against_the_top_on_the_structures_mesh": 0.0, "parting_Ru1–C16_Å": 2.17, "bonded": "C to 1 Ru (×5)"}, "after": {"eV_against_the_top_on_the_structures_mesh": -0.96, "parting_Ru1–C16_Å": 2.24, "bonded": "Ru to 2 Ru; C to 1 Ru (×5)"}}, "at_the_top": {"bonds_to_the_slab_Å": {"C12–Ru(s)": [2.3], "C14–Ru(s)": [2.21], "C16–Ru(s)": [2.36], "C18–Ru(s)": [2.17], "C20–Ru(s)": [2.2]}, "own_bonds_Å": {"Ru1–C2": 2.11, "Ru1–C4": 2.17, "C2–C4": 1.45, "Ru1–C6": 2.19, "C4–C6": 1.42, "Ru1–C8": 2.12, "C6–C8": 1.45, "Ru1–C10": 2.13, "C2–C10": 1.44, "C8–C10": 1.44, "C12–C14": 1.44, "Ru1–C16": 2.17, "C14–C16": 1.49, "Ru1–C18": 2.21, "C16–C18": 1.49, "Ru1–H19": 1.99, "C18–H19": 1.15, "C12–C20": 1.48, "C18–C20": 1.46}, "bader_charge_e": -0.41, "bader_charges_e": {"Ru1": 0.53, "C2": -0.1, "C4": -0.09, "C6": -0.09, "C8": -0.1, "C10": -0.09, "C12": -0.13, "C14": -0.11, "C16": -0.28, "C18": -0.28, "C20": -0.12}, "work_function_eV": {"the_layer_alone": 3.97, "with_it": 3.57}, "wavenumbers_cm-1": "113i 31 41 50 72 94 98 114 201 302 359 373 400 426 452 501 544 553 559 655 705 731 739 763 783 788 791 800 810 817 855 859 860 880 930 946 964 987 1012 1030 1032 1040 1092 1183 1222 1233 1250 1298 1312 1330 1338 1375 1401 2467 2660 3060 3075 3083 3119 3123 3136 3138 3149", "to_the_nearest_spectators_Å": ["H15–H(l) 2.12", "H17–H(l) 2.29", "H9–H(l) 2.36"], "structure_Å": "Ru1 0.00 0.00 3.84; C2 0.19 -0.52 5.88; H3 1.14 -0.82 6.32; C4 -0.30 0.84 5.81; H5 0.20 1.73 6.20; C6 -1.55 0.82 5.14; H7 -2.17 1.68 4.90; C8 -1.83 -0.55 4.76; H9 -2.71 -0.89 4.22; C10 -0.77 -1.38 5.27; H11 -0.70 -2.47 5.17; C12 3.29 -0.30 2.10; H13 4.28 -0.31 2.55; C14 2.40 -1.43 2.11; H15 2.68 -2.37 2.59; C16 1.01 -0.92 2.15; H17 0.10 -1.54 1.87; C18 1.09 0.56 1.99; H19 0.25 1.27 2.33; C20 2.50 0.95 2.07; H21 2.84 1.87 2.54; Ru(s) 3.11 -1.26 0.02; Ru(s) 0.41 -1.25 -0.11; Ru(s) 1.76 1.12 0.01; H(l) 3.49 -4.33 2.55; H(l) -1.64 -2.87 2.53; H(l) -4.17 -0.27 2.48"}}, "notes": ["RuCp2* is bound differently on the clean face (C to 1 Ru (×3)), so the two faces' values are of unlike states.", "On the clean face, the saddle's mode hardly changes the reacting Ru–C distance, so it's mainly another motion, such as a turn, a slide or an approach to the slab.", "In RPBE the reactant lies above the free molecule at this structure, so barriers and rates from that state mean little there."], "run_times": ["a search for a fragment's layers with the learned potential PET-MAD (180 atoms): 3,117 s on 16 vCPUs (AMD EPYC).", "anneals by molecular dynamics, and relaxations with a learned potential, and not DFT (130 atoms): 112 s on one shared H100.", "relaxations with a learned potential, and not DFT (130 atoms): 1 s on one shared H100.", "rev-vdW-DF2 relaxation of a slab in our DFT code, 4 runs (130 atoms): 353 to 556 s each on 16 vCPUs (AMD EPYC).", "rev-vdW-DF2 single point on a slab in our DFT code, with a search for lower electronic states, 4 runs (130 to 151 atoms): 64 to 2,526 s each on 16 vCPUs (AMD EPYC, Intel Xeon).", "a search for a fragment's poses with the learned potential PET-MAD (121 atoms): 428 s on 16 vCPUs (AMD EPYC).", "a search for a step's saddles with the learned potential PET-MAD, 2 runs (121 to 151 atoms): 5,135 to 6,174 s each on 16 vCPUs (AMD EPYC).", "a search for a fragment's poses among spectators with the learned potential PET-MAD (151 atoms): 937 s on 16 vCPUs (Intel Xeon).", "rev-vdW-DF2 search for a saddle and its ends in our DFT code, with the learned potential PET-MAD choosing the steps (151 atoms): 14,227 s on 16 vCPUs (AMD EPYC).", "r²SCAN+rVV10 single point on a slab in our DFT code, with a search for lower electronic states, 2 runs (130 to 151 atoms): 387 to 748 s each on 16 vCPUs (AMD EPYC, Intel Xeon).", "optB88-vdW single point on a slab in our DFT code, with a search for lower electronic states, 2 runs (130 to 151 atoms): 130 to 195 s each on 16 vCPUs (AMD EPYC, Intel Xeon).", "RPBE single point on a slab in our DFT code, with a search for lower electronic states, 2 runs (130 to 151 atoms): 87 to 113 s each on 16 vCPUs (AMD EPYC).", "rev-vdW-DF2 force constants of an adsorbate by finite differences in our DFT code, 4 runs (151 atoms): 1,304 to 5,803 s each on 16 vCPUs (AMD EPYC, Intel Xeon)."]}